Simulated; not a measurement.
{"formula": "Mg3RhPd2Ga3", "space_group": "P-62m", "property": "plasma frequency and Fermi velocity", "method": {"name": "r²SCAN", "program": "The DFT code and BoltzTraP2 26.3.1", "known_error": "In our tests on 28 metals, its plasma frequencies missed the measured ones by 13% in the median and were mostly too high, most of all in the magnets Fe and FeSn, at 1.7 and 2.6 times the measured."}, "notes": ["BoltzTraP2 interpolated the bands from 777 irreducible k-points. The sums over the Fermi surface are at 300 K, without spin–orbit coupling. The plasma frequency is Drude's, unscreened. All electrons are taken to have one mean free path λ, which isn't calculated. Correlations that make electrons heavier are left out."], "structure": {"cell": {"a": 7.289, "c": 3.134}, "sites": [["Mg", "3f", 0.3853, 0, 0], ["Rh", "1a", 0, 0, 0], ["Pd", "2d", "1/3", "2/3", 0.5], ["Ga", "3g", 0.7201, 0, 0.5]], "relaxed_in": "r²SCAN", "starting_structure": "a calculated one from the Alexandria database"}, "values": {"plasma_frequency_eV": 4.99, "rms_fermi_velocity_1e5_m_per_s": 6.56, "resistivity_times_mean_free_path_1e-16_ohm_m2": 14.1, "lowest_plasma_frequency_eV": 4.63, "highest_plasma_frequency_eV": 5.16, "resistivity_times_mean_free_path_along_best_axis_1e-16_ohm_m2": 13.9, "resistivity_times_mean_free_path_along_worst_axis_1e-16_ohm_m2": 14.4}, "ground_state": {"method": "r²SCAN", "program": "dft", "energy_above_hull_meV_per_atom": 34, "magnetic_order": "none"}, "notes_on_the_results": {"notes": ["The plasma frequency is 5.16 eV in the ab plane and 4.63 along c, with a root mean square of 4.99. On their own k-mesh, these sums have 0.35 states per eV and atom at the Fermi level.", "The resistivity times λ is 13.9 × 10⁻¹⁶ Ω m² in the ab plane and 14.4 along c, with a harmonic mean of 14.1."]}, "run_times": {"this_property": ["r²SCAN single point with band energies, 2 runs (9 atoms, 468 k-points): 20 s (bands at 64 k-points) and 30 s (bands at 132 k-points) on 4 vCPUs (AMD EPYC).", "r²SCAN single point with band energies, 5 runs (9 atoms, 468 k-points): from 13 s (bands at 315 k-points) to 23 s (bands at 320 k-points) on 16 vCPUs (AMD EPYC), summing to 95 s.", "BoltzTraP2, band interpolation and Boltzmann transport, 4 runs (9 atoms, 5 bands): from 9 s (132 irreducible k-points) to 14 s (777 irreducible k-points) on 4 vCPUs (Intel Xeon), summing to 42 s.", "Together these used 31 vCPU-minutes."]}}